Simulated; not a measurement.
{"formula": "Y2Co3Si5", "space_group": "Ibam", "property": "electric field gradients and quadrupole couplings", "method": {"name": "r²SCAN", "program": "dft", "known_error": "In our tests on 74 crystals, none a known magnet or with a U, 83 quadrupole couplings lay typically 10% from the measured ones, but small ones can be far off, and in four salts with nearly degenerate d orbitals Fe's Mössbauer splittings were mostly 1.6 to 3 times too large."}, "notes": ["The gradients are for atoms at rest. Vzz is the tensor's principal value of largest size. A coupling is the size of eQVzz/h, for the isotope's tabulated quadrupole moment Q (Stone, IAEA, INDC(NDS)-0833, 2021). A site's number counts its element's sites in the structure's order.", "The gradients are those of the magnetic state, whose order, uneven filling of the orbitals or slight distortion can give a site a gradient or an asymmetry that the structure's symmetry forbids. Where it makes a site's atoms differ, the largest is given. An NQR line leaves out the hyperfine field of that order, which would split it.", "The remaining notes are on the crystal's structure and ground state.", "r²SCAN can give a metal moments that are too large, or that the real one lacks, and can choose the wrong order."], "caution": "Some of these results are doubtful; see the notes after them.", "structure": {"cell": {"a": 9.453, "b": 11.221, "c": 5.534}, "sites": [["Y", "8j", 0.2344, 0.3666, 0], ["Co", "4a", 0, 0, 0.25], ["Co", "8j", 0.1089, 0.6376, 0], ["Si", "4b", 0.5, 0, 0.25], ["Si", "8g", 0, 0.2284, 0.25], ["Si", "8j", 0.1564, 0.1009, 0]], "relaxed_in": "r²SCAN", "starting_structure": "a calculated one from the Materials Project"}, "values": {"sites": {"Y": {"Vzz_1e21_V_per_m2": 1.77, "asymmetry": 0.08}, "Co1": {"Vzz_1e21_V_per_m2": 3.86, "asymmetry": 0.74, "Vzz_axis": "along b (towards a neighbouring Si)", "isotope": "59Co", "quadrupole_coupling_size_MHz": 39.2, "highest_NQR_line_MHz": 7.92}, "Co2": {"Vzz_1e21_V_per_m2": -0.9, "asymmetry": 0.82, "Vzz_axis": "towards a neighbouring Si", "isotope": "59Co", "quadrupole_coupling_size_MHz": 9.13, "highest_NQR_line_MHz": 1.81}, "Si1": {"Vzz_1e21_V_per_m2": 2.3, "asymmetry": 0.15}, "Si2": {"Vzz_1e21_V_per_m2": 3.0, "asymmetry": 0.87}, "Si3": {"Vzz_1e21_V_per_m2": -3.93, "asymmetry": 0.18}}}, "ground_state": {"method": "r²SCAN", "program": "dft", "energy_above_hull_meV_per_atom": 0, "magnetic_order": "ferromagnetic"}, "notes_on_the_results": {"notes": ["By Löwdin's projections, Co1's d orbitals hold 8.00 electrons, and dxy + dx²−y² − (dxz + dyz)/2 − dz² is +0.08, with z along the axis of Vzz; Co2's d orbitals hold 8.07 electrons, and dxy + dx²−y² − (dxz + dyz)/2 − dz² is −0.04, with z along the axis of Vzz. These counts move charge from anions to cations, so they compare only between sites with like neighbours, and to about 0.03 electron. A positive imbalance makes Vzz more positive, but uneven p orbitals, which aren't counted, often outweigh it.", "At Y, Si1, Si2 and Si3, a coarser mesh of k-points may change the gradient by up to a quarter, or by 0.04 × 10²¹ V/m² where it is small.", "Where the asymmetry is near 1, Vzz's sign and axis say little."]}, "run_times": {"this_property": ["r²SCAN single point with electric field gradients, 2 runs (20 atoms, spin-polarised): 55 s (360 k-points) and 89 s (720 k-points) on 16 vCPUs (AMD EPYC).", "r²SCAN single point (20 atoms, 360 k-points, spin-polarised): 70 s on 16 vCPUs (AMD EPYC).", "Together these used 57 vCPU-minutes."]}}